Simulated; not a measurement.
{"formula": "CsPbI3", "space_group": "Pnma", "property": "relaxed structure and formation energy", "method": {"name": "r²SCAN+rVV10", "program": "dft", "known_error": "On compounds with a large volume per atom in our tests, it missed measured formation enthalpies by 0.06 eV per atom and volumes by 1.7% on average. Its competing phases and elements may have used any of our builds. Put on one zero, their energies agreed within 0.13 meV per atom in nine of ten, but about one magnetic run in fifty ended in another state."}, "notes": ["The values with spin–orbit coupling rest on a further run, with no atom moved. All the others leave it out. In our tests on four compounds of Pb, formation energies lay 0.12 eV per atom below measured enthalpies on average without the coupling, and 0.03 below with it.", "The hull is built from a list of measured and predicted phases of these elements, in the same method. Most of those were relaxed by a learned potential and then loosely by DFT, which in a few left the potential's cell as it was.", "Without spin–orbit coupling, which lowers free atoms of Tl, Pb, Bi and Po, the cohesive energy is too high.", "A label such as I1 counts that element's sites, in the structure's order.", "The formation energy is relative to bcc Cs, fcc Pb and solid I₂.", "A real form can lie above another if it is made at high pressure or temperature. DFT can also misrank two forms, as r²SCAN puts rutile above anatase, and hcp Co above bcc.", "Without spin–orbit coupling, the gap in r²SCAN+rVV10 of a halide of Tl or Pb is typically about 10% too narrow.", "With spin–orbit coupling a gap in r²SCAN+rVV10 is usually too narrow, so it needn't be nearer the real one than the gap without."], "caution": "Some of these results are doubtful; see the notes after them.", "values": {"formation_energy_eV_per_atom": -1.17, "energy_above_hull_meV_per_atom": 26, "cohesive_energy_eV_per_atom": 2.82, "band_gap_eV": 2.06, "gap_is_direct": true, "least_direct_gap_eV": 2.06, "density_g_per_cm3": 5.13, "volume_Å3_per_atom": 46.7, "magnetic_order": "none", "formation_energy_with_spin_orbit_eV_per_atom": -1.113, "band_gap_with_spin_orbit_eV": 0.98, "least_direct_gap_with_spin_orbit_eV": 0.98, "dimensions_of_bonding": 3, "is_polar": false, "nearest_neighbours_Å": {"Pb–I": 3.19, "Cs–I": 3.83}, "neighbours": {"Cs": "9 I at 3.83 to 4.57 Å [1 more I at 5.46 Å]", "Pb": "6 I (2 at 3.19, 2 at 3.20 and 2 at 3.21 Å) [PbI₆ octahedron, angles 86 to 94°]", "I1": "2 Pb at 3.19 Å (155° apart) and 3 Cs (1 at 3.83, 1 at 3.87 and 1 at 4.57 Å)", "I2": "2 Pb at 3.20 and 3.21 Å (146° apart) and 3 Cs (1 at 3.83, 1 at 4.04 and 1 at 4.13 Å)"}, "lowest_mixture_of_other_formulas": [{"formula": "CsPb2I5", "space_group": "I4/mcm", "share_of_atoms": 0.686, "formation_energy_eV_per_atom": -1.014, "structure_is_from": "the Materials Project"}, {"formula": "Cs4PbI6", "space_group": "R-3c", "share_of_atoms": 0.314, "formation_energy_eV_per_atom": -1.522, "structure_is_from": "the Materials Project"}], "energy_above_that_mixture_meV_per_atom": 4}, "measured": ["Measured at 295 K: a = 8.864 Å, b = 12.484 Å and c = 8.578 Å (Straus et al., Journal of the American Chemical Society, 2019; COD 4127359). The relaxed volume is 1.6% smaller. In the measured cell, the relaxed fractional coordinates put every atom within 0.30 Å of its measured place.", "The measured ionisation energy is 6.25 eV, from a fit of the calculated density of states, by ultraviolet photoemission, on a film (Tao et al., arXiv:1902.06646, 2019).", "The measured isotropic chemical shift of its Cs atoms is 166.9 ppm, relative to aqueous CsCl, by magic-angle-spinning NMR, on a powder (Karmakar et al., Chemical Communications, 2019).", "A measured gap includes the effects of vibrations and of spin–orbit coupling, which usually narrow it, and an optical one is lower again by the exciton's binding. Where the gap is indirect, a value that isn't said to be direct or indirect may be the lowest direct gap.", "Measured: formation enthalpy -538.9 kJ/mol (solution calorimetry in DMSO).", "Measured: volume 47.46 Å³/atom (295 K, diffraction).", "Measured: volume 44.39 Å³/atom (293 K, diffraction)."], "structure": {"cell": {"a": 9.057, "b": 12.462, "c": 8.275}, "sites": [["Cs", "4c", 0.09, 0.25, 0.4608], ["Pb", "4a", 0, 0, 0], ["I", "4c", 0.4975, 0.25, 0.5826], ["I", "8d", 0.1898, 0.5392, 0.6788]], "relaxed_in": "r²SCAN+rVV10", "before_relaxation": {"source": "a measured one from the Crystallography Open Database", "space_group": "Pnma", "cell": {"a": 8.864, "b": 12.484, "c": 8.578}, "sites": [["Cs", "4c", 0.0616, 0.25, 0.4799], ["Pb", "4a", 0, 0, 0], ["I", "4c", 0.497, 0.25, 0.5646], ["I", "8d", 0.1987, 0.5327, 0.6955]]}}, "notes_on_the_results": {"notes": ["DFT reaches this structure both by itself and after a learned potential has taken the relaxation's first steps. No distortion of lower symmetry was looked for, except any that an order of spins or orbitals brings, so the crystal may be unstable against one.", "Through its 6 I, Pb shares corners with 6 Pb (Pb–I–Pb 146 to 155°). That count leaves out Cs.", "The crystal lies 26 meV per atom above another structure of this formula, a measured one (COD 4127358) in space group Pnma too but with its atoms arranged differently. That structure has a formation energy of −1.196 eV per atom and 44.3 Å³ per atom, and is listed with 20 atoms in its primitive cell. On its own mesh of k-points, that structure's gap is 2.9 eV in r²SCAN+rVV10.", "No moments survive from a start with parallel spins.", "The band gap is direct, at Γ.", "Its band edges weren't searched for again with spin–orbit coupling, so its gap with that may be too wide."]}, "run_times": {"relaxation_and_ground_state": ["r²SCAN+rVV10 single point, 2 runs (20 atoms, spin-polarised): 20 s (12 k-points) and 21 s (18 k-points) on 16 vCPUs.", "r²SCAN+rVV10 single point (20 atoms, 8 k-points): 23 s on 4 vCPUs (Intel Xeon).", "r²SCAN+rVV10 relaxation, 3 runs (20 atoms): from 21 s (8 k-points, 5 steps) to 28 s (54 k-points, 3 steps) on 16 vCPUs (AMD EPYC), summing to 75 s.", "r²SCAN+rVV10 single point with band energies, 2 runs (20 atoms, 18 k-points): 9 s (bands at 4 k-points) and 32 s (bands at 47 k-points) on 16 vCPUs (AMD EPYC).", "r²SCAN+rVV10+SOC single point with band energies (20 atoms, 8 k-points, bands at 9 k-points): 36 s on 16 vCPUs (Intel Xeon).", "Together these used 53 vCPU-minutes."]}}